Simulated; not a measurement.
{"formula": "ScAl", "space_group": "Pm-3m", "property": "relaxed structure and ground state", "method": {"name": "r²SCAN+rVV10", "program": "dft", "in_general": "The crystal is relaxed with density functional theory in a plane-wave PAW code, using r²SCAN+rVV10, with spin. That is r²SCAN, a meta-GGA functional, with the nonlocal rVV10 term for dispersion forces. DFT starts from a learned potential's guess (PET-MAD or PET-OMat) where that lies near the starting structure, and from the starting structure too where the guess goes far. A few collinear magnetic orders are tried wherever a moment survives, and the relaxation keeps the starting symmetry unless such an order lowers it. All this is at 0 K, for perfectly ordered crystals, without zero-point energy, spin–orbit coupling or a Hubbard U."}, "values": {"volume_Å3_per_atom": 19.02, "density_g_per_cm3": 3.14, "formation_energy_eV_per_atom": -0.478, "cohesive_energy_eV_per_atom": 4.46, "band_gap_eV": 0.0, "magnetic_order": "none"}, "structure": {"cell": {"a": 3.363}, "sites": [["Sc", "1a", 0, 0, 0], ["Al", "1b", 0.5, 0.5, 0.5]], "relaxed_in": "r²SCAN+rVV10", "starting_structure": "a calculated one from the Materials Project", "before_relaxation": {"space_group": "Pm-3m", "cell": {"a": 3.37}, "sites": [["Sc", "1a", 0, 0, 0], ["Al", "1b", 0.5, 0.5, 0.5]]}}, "notes_on_the_results": {"notes": ["Relaxed ScAl: space group Pm-3m, 2 atoms in the primitive cell, 19.02 Å³ per atom, 3.14 g/cm³", "Neighbours: Sc has 8 Al at 2.91 Å and 6 Sc at 3.36 Å. Al has 8 Sc at 2.91 Å [cube]. The shortest Al–Al distance is 3.36 Å.", "Formation energy: −0.478 eV per atom, from hcp Sc (space group P6_3/mmc, ferromagnetic in r²SCAN+rVV10, unlike the real metal; the moments lower it by about 40 meV per atom) and fcc Al (space group Fm-3m).", "Cohesive energy: 4.46 eV per atom, from free atoms. The elements' own are Sc 4.21, Al 3.74. The calculated values leave out spin–orbit coupling, which lowers the cohesive energy of this crystal by 0.01 eV per atom, to 4.45. That estimate has only the changes in the elements' own cohesive energies.", "Magnetism: no moments. No lower state came from starting with parallel or opposed spins. The first, coarse run had moments, which died in the relaxation.", "Band gap (r²SCAN+rVV10): none, so it is a metal. The density of states at the Fermi level, averaged over about 0.1 eV, is 0.36 per eV per atom."]}, "run_times": {"this_calculation": ["r²SCAN+rVV10 single point, 9 runs: from 3 s (2 atoms, 256 k-points, spin-polarised) to 6 s (4 atoms, 1,024 k-points, spin-polarised, light settings) on 4 vCPUs (AMD EPYC), summing to 35 s.", "r²SCAN+rVV10 relaxation, 3 runs (2 atoms, 4 steps): from 5 s (5,488 k-points) to 7 s (2,916 k-points, spin-polarised) on 4 vCPUs (AMD EPYC), summing to 19 s.", "r²SCAN+rVV10 single point with band energies (2 atoms, 1,024 k-points, bands at 190 k-points): 4 s on 4 vCPUs (AMD EPYC).", "Together these used 3.9 vCPU-minutes."]}}